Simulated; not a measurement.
{"molecule": "MnCp(CO)(PH3)", "what": "The cross section and rate for the ionisation of carbonyl(cyclopentadienyl)(phosphine)manganese by electrons, with its polarisability, in the gas", "formula": "C6H8MnOP", "ligands": {"Cp": "cyclopentadienyl", "CO": "carbonyl", "PH3": "phosphine"}, "about": "Each species is calculated as one molecule in vacuum, in its lowest form found. Molecules are chosen to fill series, and some have never been made.", "series": ["The ions of MCp(CO)(PH3), in the gas", "The ions of MnCp(CO)L (L neutral), in the gas"], "method": {"structure": "The lowest form found of the neutral, a triplet, from starts that the learned potential OrbMol-v2 proposed. It was relaxed in ωB97X-D3(BJ), in PySCF.", "cross_section": "The binary-encounter-Bethe (BEB) model of Kim and Rudd (Phys. Rev. A 50, 3954), a formula with no fitted constant, on the binding and kinetic energies of Hartree–Fock orbitals from PySCF 2.15.1. Those are in def2-TZVP. The level with the largest share (95%) of the orbital that ωB97X-D3(BJ)'s ion lacks is moved to ωB97M-V's vertical ionisation energy, as is any that lies above that, and the others keep Hartree–Fock's energies, which are often too deep. The rates depend strongly on those levels, so they're rougher than the peak. It's the total over all the ions that a collision gives, but leaves out excitation followed by autoionisation. Orbitals of like energies are listed together. Atoms beyond Ne have that basis uncontracted, and SBKJC core potentials, after Huo and Kim (Chem. Phys. Lett. 319, 576). Ionisation from those cores is left out.", "on_G₀W₀'s_levels": "The same sum, on ωB97X-D3(BJ)'s orbitals in that basis, with their binding energies from PySCF's G₀W₀ (density-fitted, by analytic continuation), and with no level moved. Each estimates a band of the photoelectron spectrum, without spin–orbit coupling, though beyond about 20 eV a real band often breaks up into satellites. Levels that DFT puts deeper than 40 eV only keep DFT's energies, and are marked so. A level's make-up is Löwdin's, in the free atoms' orbitals. Each spin has levels of its own, which only roughly stand for the ion's multiplets.", "dipole_and_polarisability": "ωB97M-V without its VV10 term, in PySCF, with all electrons in x2c-TZVPPall and diffuse functions. The polarisability is the electronic part alone, from the dipole in small static fields."}, "checks_against_measurements": ["On 1 measured peak cross section of a transition metal's compound, BEB on Hartree–Fock's levels is off by 0.30 Å² (2.0%), but that is too few to judge. BEB on G₀W₀'s levels is off by 9.7%.", "The rates, and the cross sections away from the peak, aren't checked.", "On 23 measured first photoelectron bands of transition metals' compounds (mostly closed shells), G₀W₀ is off by a mean of 0.25 eV (2.6%) and at most 0.7 eV, which passes the limit of 5% that was set beforehand. Their deeper levels aren't checked.", "On 16 measured polarisabilities (of hydrides, halides, three metallocenes and OsO4), ωB97M-V is off by a mean of 0.31 Å³ (3.6%), which passes the limit of 6% that was set beforehand, as do its trends. It had no case like this one, so this counts as unchecked."], "doubts": ["Some of these results are doubtful; see the notes after them."], "vertical_ionisation_energy_eV": {"ωB97M-V": 6.23, "PBE0-D3(BJ)": 6.22, "r²SCAN-D4": 6.47, "B2GP-PLYP-D3(BJ)": 5.98}, "Hartree–Fock_orbitals_[binding_eV,kinetic_eV,electrons]": [[6.1, 54.8, 1, "moved to the ionisation energy"], [7.3, 95.6, 1, "moved to the ionisation energy"], [8.3, 42.5, 1], [9.3, 36.2, 3], [12.0, 50.8, 1], [12.7, 22.5, 1], [13.3, 126.8, 1], [13.6, 64.2, 1], [14.0, 94.3, 2], [14.3, 35.5, 3], [14.4, 45.2, 2], [14.5, 66.0, 1], [14.8, 70.1, 1], [15.1, 40.4, 2], [15.2, 33.8, 2], [15.3, 17.7, 1], [15.4, 20.0, 1], [15.4, 29.4, 1], [15.8, 52.3, 1], [15.9, 107.8, 1], [16.2, 85.1, 1], [16.3, 61.6, 1], [16.5, 48.8, 2], [19.3, 26.2, 1], [19.4, 65.3, 1], [19.5, 33.6, 1], [20.2, 37.0, 4], [20.5, 61.4, 1], [24.4, 10.6, 2], [26.3, 41.5, 4], [32.1, 38.4, 2], [38.0, 75.5, 1], [38.9, 77.5, 1], [61.8, 92.3, 2], [63.8, 91.9, 1], [70.3, 94.2, 1], [72.1, 94.6, 2], [100.9, 50.6, 1], [108.5, 51.2, 1], [305.9, 435.9, 12], [559.5, 794.4, 2]], "BEB_cross_section_Å²": {"8 eV": 0.398, "10 eV": 1.11, "12 eV": 2.07, "15 eV": 3.64, "20 eV": 7.62, "30 eV": 13.9, "50 eV": 19.5, "70 eV": 20.9, "100 eV": 20.7, "200 eV": 16.9, "500 eV": 10.2, "1000 eV": 6.27}, "its_peak": {"eV": 80, "Å²": 21.0}, "BEB_rate_coefficient_for_Maxwellian_electrons_m³_per_s": {"kT = 2 eV": {"value": 1.4e-15, "with_the_methods'_highest_and_lowest_ionisation_energies": [1.2e-15, 1.5e-15]}, "kT = 3 eV": {"value": 6.8e-15, "with_the_methods'_highest_and_lowest_ionisation_energies": [6.3e-15, 7.1e-15]}, "kT = 5 eV": {"value": 3.3e-14, "with_the_methods'_highest_and_lowest_ionisation_energies": [3.2e-14, 3.3e-14]}, "kT = 10 eV": {"value": 1.5e-13, "with_the_methods'_highest_and_lowest_ionisation_energies": [1.5e-13, 1.5e-13]}}, "on_G₀W₀'s_levels": {"G₀W₀_levels_[binding_eV,kinetic_eV,electrons,make-up]": [[6.2, 116.1, 1, "73% Mn 3d"], [6.5, 110.7, 1, "71% Mn 3d"], [6.9, 82.8, 1, "53% C 2p, 34% Mn 3d"], [7.5, 135.8, 1, "84% Mn 3d"], [7.7, 126.1, 1, "74% Mn 3d"], [7.9, 140.1, 1, "83% Mn 3d"], [8.9, 39.7, 2, "86% C 2p"], [9.0, 53.1, 1, "72% C 2p"], [9.4, 91.2, 1, "50% Mn 3d, 46% C 2p"], [11.4, 25.9, 1, "62% P 3p"], [11.6, 34.7, 1, "55% P 3p"], [12.8, 39.7, 4, "71% C 2p"], [13.0, 37.2, 2, "78% C 2p"], [13.7, 36.5, 4, "65% C 2p, 26% H 1s"], [14.2, 25.8, 1, "36% H 1s, 33% P 3p"], [14.2, 28.3, 2, "34% H 1s, 32% P 3p"], [14.2, 51.3, 1, "62% O 2p, 30% C 2p"], [14.3, 18.6, 1, "47% H 1s, 44% P 3p"], [14.3, 43.5, 2, "40% C 2p, 22% O 2p"], [14.4, 43.8, 3, "46% O 2p, 26% C 2p"], [17.4, 28.5, 2, "53% C 2p, 29% H 1s"], [17.5, 62.5, 2, "40% O 2p, 24% C 2s"], [17.8, 38.1, 4, "46% C 2p, 25% C 2s"], [21.6, 10.6, 2, "57% P 3s, 36% H 1s"], [22.4, 42.3, 4, "55% C 2s, 30% C 2p"], [26.8, 39.1, 2, "63% C 2s, 25% C 2p"], [33.0, 77.8, 2, "58% O 2s"], [55.2, 92.5, 2, "99% Mn 3p", "DFT's"], [56.1, 92.0, 1, "98% Mn 3p", "DFT's"], [58.2, 93.3, 3, "99% Mn 3p", "DFT's"], [88.3, 50.4, 1, "96% Mn 3s", "DFT's"], [90.8, 50.8, 1, "96% Mn 3s", "DFT's"], [280.0, 435.4, 12, "99% C 1s", "DFT's"], [523.7, 793.7, 2, "100% O 1s", "DFT's"]], "BEB_cross_section_Å²": {"8 eV": 0.356, "10 eV": 1.29, "12 eV": 2.45, "15 eV": 4.9, "20 eV": 10.0, "30 eV": 17.5, "50 eV": 23.6, "70 eV": 25.1, "100 eV": 24.6, "200 eV": 20.0, "500 eV": 12.0, "1000 eV": 7.38}, "its_peak": {"eV": 76, "Å²": 25.1}, "BEB_rate_coefficient_for_Maxwellian_electrons_m³_per_s": {"kT = 2 eV": 1.5e-15, "kT = 3 eV": 8.3e-15, "kT = 5 eV": 4.1e-14, "kT = 10 eV": 1.9e-13}, "agreement": "Its first level, at 6.19 eV, is 1% below ωB97M-V's vertical ionisation energy. Its peak is 20% above that on Hartree–Fock's levels, and its rate at kT = 3 eV is 22% above theirs."}, "in_ωB97M-V": {"dipole_moment_D": 3.34, "mean_polarisability_Å³": 18.9}, "atoms_in_ωB97X-D3(BJ)_Å": "Mn 0.000 0.000 0.000; C 1.730 -1.355 0.045; C 2.137 -0.108 -0.512; C 1.900 0.904 0.452; C 1.373 0.270 1.635; C 1.295 -1.123 1.382; H 1.787 -2.325 -0.449; H 2.523 0.043 -1.520; H 2.117 1.966 0.343; H 1.126 0.773 2.570; H 0.925 -1.881 2.073; C -1.048 1.417 0.308; O -1.668 2.363 0.551; P -1.448 -1.171 -1.289; H -2.706 -1.514 -0.744; H -1.144 -2.437 -1.843; H -1.927 -0.569 -2.474", "notes_on_the_results": {"doubts": ["The methods disagree on the spin of MnCp(CO)(PH3): the singlet is lower in B2GP-PLYP-D3(BJ), by up to 0.07 eV. The relaxed MnCp(CO)(PH3) is taken as the triplet in every method.", "In the reference determinant of B2GP-PLYP-D3(BJ), MnCp(CO)(PH3) is a mixture of spins (⟨S²⟩ is 2.55, against 2.00 for a pure triplet), which makes B2GP-PLYP-D3(BJ) less sure."]}, "run_times": ["ωB97X-D3(BJ) relaxations of a neutral species, with its vibrations, and its single points in four functionals and with spin–orbit coupling, and its ions at that structure, its Hartree–Fock orbitals and its dipole in small fields, in PySCF (17 atoms): 3,483 s on 8 vCPUs (AMD EPYC).", "ωB97X-D3(BJ) single points of a neutral and its cation, with the neutral's Hartree–Fock orbitals and G0W0 levels, in PySCF (17 atoms): 470 s on 8 vCPUs (AMD EPYC)."]}